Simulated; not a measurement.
{"formula": "BaPa4O10", "space_group": "I4/mmm", "property": "optical response and colour of a metal", "method": {"name": "r²SCAN", "program": "dft", "known_error": "In our tests on 21 metals, its reflectance near 633 nm missed the measured one by 4 percentage points in the median, but by 19 to 28 in copper, TiN and AuAl₂, and in an earlier test by 38 in VN."}, "notes": ["The spectrum is that of independent particles, without local fields or spin–orbit coupling. The free electrons' damping isn't calculated, but taken as 0.1 eV. The transitions between bands are smeared by 0.1 eV, and their lifetimes, which would smooth peaks and dips, are left out.", "A reflectance is a flat surface's at normal incidence, and the colour is that of its mirror reflection in daylight. They and ε are means over polarisations. The film is free-standing and has that mean ε, and the sunlight is AM1.5G. The sphere is far smaller than the wavelength, and a value for a range is a mean over photon energy.", "These are the figures of the magnetic order that is given, and can change much with that order. The plasma energy and colour can be far off if the moments are false. Correlation, which makes the electrons of a narrow f band heavier, is left out, so the real plasma energies are probably lower. r²SCAN misplaces the f levels of Pa, so the transitions from or to them are unreliable.", "The lowest plasmon is taken as the first energy at which ε₁ rises through zero with an ε₂ under 2, or under 5 if that zero is sharp. The strongest peak of energy loss can lie far higher. Over 8 eV ε₁ often grazes zero, so the plasmon can be many eV wide, and another zero could have counted. Its energy hasn't been tested against measurement.", "The remaining notes are on the crystal's structure and ground state.", "Few compounds of Pa have been made, so a missing competing phase is likelier than usual.", "A partly filled 5f shell has several states in r²SCAN, and a calculation can end in one that is up to 0.1 eV per atom above the lowest, with another gap and another ranking of the magnetic orders.", "r²SCAN can give a metal moments that are too large, or that the real one lacks, and can choose the wrong order."], "caution": "The crystal's structure or ground state is in some doubt; see the notes after the results.", "structure": {"cell": {"a": 3.85, "c": 28.711}, "sites": [["Ba", "2a", 0, 0, 0], ["Pa", "4e", 0, 0, 0.2016], ["Pa", "4e", 0, 0, 0.3969], ["O", "4d", 0, 0.5, 0.25], ["O", "8g", 0, 0.5, 0.0654], ["O", "8g", 0, 0.5, 0.1566]], "relaxed_in": "r²SCAN", "starting_structure": "a calculated one from the Alexandria database"}, "values": {"unscreened_plasma_energy_of_free_electrons_eV": 1.19, "least_unscreened_plasma_energy_over_polarisations_eV": 0.35, "polarisation_of_plasmon_and_onset": "across c", "lowest_plasmon_eV": 14.95, "interband_onset_eV": null, "reflectance_percent": {"450 nm": 14, "550 nm": 10, "633 nm": 10, "650 nm": 10}, "permittivity_at_633_nm": {"ε1": 3.7, "ε2": 0.72}, "interband_ε2": {"0.5 eV": 26, "0.75 eV": 7.8, "1 eV": 3.6, "1.25 eV": 2.7, "1.5 eV": 0.96, "2 eV": 0.85, "3 eV": 0.2, "5 eV": 5.1}, "colour_CIELAB": {"L*": 38, "a*": 3, "b*": -10, "C*": 10}, "sunlight_absorbed_by_an_opaque_piece_percent": 81, "daylight_through_a_10_nm_film_percent": 94, "width_of_hyperbolic_range_eV": 0.0, "absorption_of_a_small_sphere_in_water_um2_per_um3": {"400 to 700 nm": 1.3, "700 to 1350 nm": 12}, "mean_interband_ε2_from_800_to_2500_nm": 6.0}, "ground_state": {"method": "r²SCAN", "program": "dft", "energy_above_hull_meV_per_atom": 12, "magnetic_order": "ferromagnetic", "kind_of_order_is_decided_in_this_method": false}, "notes_on_the_results": {"notes": ["The free electrons' plasma energy is 1.19 eV (1.4 across c and 0.3 along c). The plasmon is given for light polarised across c, where the crystal conducts best. That polarisation's ε₁ first rises through zero at 0.27 eV, but with an ε₂ of 26 that is too damped to count as a plasmon. The lowest zero that is sharp, or has little loss, is the plasmon at 14.95 eV. By axis, the lowest plasmons are: none under 8 eV (a zero at 0.27 eV is too damped) across c and 1.42 eV (a zero at 1.17 eV is too damped) along c.", "Up to 8 eV, the mean ε₂ of the transitions between bands has local peaks of 0.91 at 2.0 eV and 5.3 at 5.2 eV. For light polarised across c, the ε₂ of the transitions between bands is already over 1 at 0.3 eV, the lowest energy that is looked at, so no onset is given. But it falls under 1 higher up. Counting only energies below 5 eV, it stays there longest from 1.52 eV, and that stretch ends at 3.87 eV. A clear window, in which it stays under 1 just above the plasmon, is looked for only where the plasmon lies under 5 eV.", "Between 0.5 and 5 eV, a small sphere of it in water absorbs with its most prominent peak at 1.04 eV, where its cross-section for each volume is 25 μm² per μm³ and ε is −2.2 + 2.9i for the polarisation that absorbs most. The sphere's plasmon needs ε₁ near −3.5 and a small ε₂.", "From 1.26 eV to 1.42 eV, ε₁ is negative for one polarisation and positive for another. But to count as hyperbolic it has to be larger in size than ε₂ in both, and no such range is 0.05 eV wide. Within that stretch it comes nearest at 1.36 eV, where ε is 0.98 + 2.5i across c and −0.45 + 1.9i along c.", "The remaining notes are on the crystal's structure and ground state.", "The ground state's moments on protactinium are the spins alone, without the orbital moments that spin–orbit coupling brings. The real moments on protactinium, and their order, may be quite different, or they may vanish.", "The magnetic order is undecided, since the lowest states are too close to rank with confidence.", "The ground state's Fermi level lies about 0.5 eV above a gap of about 2.3 eV, with 2 electrons between them for every 15 atoms. r²SCAN puts the filled 5f levels of protactinium too high and the empty ones too low, which can close a gap, and then makes its magnetic order unreliable. Such salts are usually insulators, so the real crystal may well have a gap.", "Spin–orbit coupling takes the ground state's density of states at the Fermi level from 0.30 to 0.53 per eV per atom. So large a change may come from a sharp peak, and is then unreliable.", "Spin–orbit coupling takes the ground state's largest spin moment from 0.52 to 0.35 μB."]}, "run_times": {"this_property": ["r²SCAN single point with independent-particle optics (15 atoms, 400 k-points, 119 empty bands, k·p interpolation between the k-points, spin-polarised): 79 min on 16 vCPUs (Intel Xeon)."]}}